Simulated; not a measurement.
{"kind": "a ferroelectric domain wall's energy and its barrier to moving", "material": "Hf₀.₅Zr₀.₅O₂ (ordered, in planes that alternate along c)", "phase": "the polar orthorhombic phase (Pca2₁), with its long axis a, its polar and spacer layers of oxygen stacked along b, and its polar axis c. Its non-polar parent is taken as the cubic fluorite", "condition": "a bulk crystal strained across its polar axis, by −1% in both directions, with c relaxed, as in a film", "wall": "180° wall on (010), with the tetragonal pattern reversed and the polar layers in register, which is locally Pbca", "domains": "B is A under the operation (a,b,−c) about a cation's site of the cubic fluorite. The tetragonal pattern is the oxygen columns' alternating shift along a.", "route": "As the wall moves, each oxygen stays within its own tetrahedron of cations. A layer at the wall can shear into the monoclinic phase, which may be lower, and isn't counted as a form of this wall.", "method": "Plane-wave PAW DFT at 0 K, with no applied field and no zero-point energy, in our DFT code, whose builds are named with the runs below. The main method is r²SCAN+rVV10, on whose forces the structures were relaxed. The periodic cell has 132 sites and two walls, and is 55 Å long. Its first two vectors are the single domain's, and its third was free, under that domain's own stress, so that the energies are enthalpies. The two domains were joined at a plane and relaxed, from 1 start. The learned potential PET-MAD then relaxed 15 shaken or shifted copies of one wall, and found no other low form that passed our tests, which bar a sheared one. The step is a climbing elastic band of 11 images, on which one wall moves by 4.99 Å to its next like place, everywhere at once. PET-MAD relaxed 4 starting paths, and DFT 2 of them, with steps that the potential proposed. The barrier counts from the wall's own form, and a band can pass a monoclinic layer that lies lower than its images show. For those starts and steps, a rough term for long-range electric fields was added to the potential. All that was done again in r²SCAN and PBEsol, each from its own relaxed crystal. The values in LDA and HSE06 are single points on the main method's structures, stretched to each one's own lattice, which tend to agree better than separate relaxations would. Our DFT code's energies are on a 4×4×1 k-mesh through Γ, where the relaxations had it shifted, at a cutoff of 540 eV (510 in HSE06). Its search for lower electronic states was on for each of those points, which were closed shells, without spin. A real wall moves far more easily, by small nuclei and with the help of heat.", "numerical_checks": "In a few early wurtzites and PbTiO₃, VASP's wall energies and barriers on the same structures lay within 3% of these. In 19 walls a search three times as wide changed no energy by over 0.1%, and lowered no barrier by over 3.4 mJ/m² (7%). In short cells of 17 wurtzites and PbTiO₃ the RPA's wall energies lay 3 to 14% over r²SCAN's, and its barriers within 9%. In AgI, CuI and CuBr its energies were 25 to 290% higher, and its barriers up to 41%. In nine fluorites its energies lay within 3%, but for the Pbca wall's, which were about 10 mJ/m² (35 to 71%) lower, and its barriers were up to 54% higher. In longer cells GaN's values moved by under 1%, and the energy and barrier of PbTiO₃'s 90° wall by 1.5 and 11%.", "series": ["The 180° wall on (010), with the tetragonal pattern reversed and the polar layers in register, which is locally Pbca, moving so that each oxygen stays within its own tetrahedron of cations, in bulk Hf₀.₅Zr₀.₅O₂ (ordered, in planes that alternate along c) that is strained across its polar axis, changing the biaxial strain"], "lab_check": "No measured wall energy, barrier or binding energy was found for HfO₂ or ZrO₂, so these values are unchecked. Of the first twelve 180° walls calculated in Hf₀.₅Zr₀.₅O₂, the main method's lowest is the one that is locally Pbca, which is the one that has been imaged (PMC8814215). That is a weak test, since earlier calculations agree. A preprint's line scans find more La at two of HfO₂'s walls than in the domains (arXiv:2603.15041), and our mark, set beforehand, was that La paired with a vacancy binds by over 0.05 eV at more than half of the walls. It does so at four of the six that were calculated, one of them by only 0.07 eV, and the other two give no binding, since the vacancy hops. That too is weak, as it tests only a sign, and our rule for telling a hop was settled after those runs.", "wall_energy_mJ_per_m2": {"r²SCAN+rVV10": -50.2, "r²SCAN": -40.4, "PBEsol": -41.8, "LDA": -47.8, "HSE06": -33.7}, "barrier_to_one_step_mJ_per_m2": {"r²SCAN+rVV10": 501.9, "r²SCAN": 485.9, "PBEsol": 454.8, "LDA": 462.3, "HSE06": 457.1}, "agreement": "The methods agree on the sign of the wall's energy, and span 33% of the largest value. The methods agree on the sign of the barrier, and span 9% of the largest value.", "frame": "The wall lies in the xy plane, with the domain A above it and B below, and a step moves it upwards, so that B grows. From the non-polar parent, A's cations are shifted against its anions towards +x, and B's towards −x, and at a 90° wall both towards +z as well. A row is a line of atoms along x.", "in_r²SCAN+rVV10": {"single_domain": {"lattice_Å": {"a": 5.198, "b": 4.989, "c": 5.096}, "tensile_stress_GPa": {"a": -5.0, "b": -4.9, "c": 0.0}, "change_of_polarisation_as_the_wall_passes_by_Berry_phases_µC_per_cm2": 114.2}, "expansion_across_the_wall_pm": -3, "offset_of_A's_cation_lattice_from_B's_along_x_and_y_pm": [-8, 0], "rows_across_the_wall": {"columns": "element, height above the wall (Å), shift along x (Å) from the middle of its four cations in the cubic parent", "rows": ["O -7.5 0.590", "O -7.5 0.592", "O -5.0 0.002", "O -5.0 0.001", "O -2.5 0.615", "O -2.5 0.626", "O 0.0 0.015", "O 0.0 -0.015", "O 2.5 -0.626", "O 2.5 -0.615", "O 5.0 -0.001", "O 5.0 -0.002", "O 7.5 -0.592", "O 7.5 -0.590"]}, "bonds_and_charges": {"about": "An ion's neighbours are the counter-ions within 1.27 times the mean of its three shortest bonds.", "in_a_domain": {"O": {"least_and_most_Bader_charge": [-1.36, -1.34]}, "Hf": {"ions_by_number_of_neighbours": {"7": 2}, "shortest_mean_longest_bond_Å": [2.022, 2.135, 2.218], "least_and_most_Bader_charge": [2.73, 2.73]}, "Zr": {"ions_by_number_of_neighbours": {"7": 2}, "shortest_mean_longest_bond_Å": [2.023, 2.15, 2.232], "least_and_most_Bader_charge": [2.69, 2.69]}}, "within_2.9_Å_of_the_wall": {"O": {"least_and_most_Bader_charge": [-1.36, -1.34]}, "Hf": {"ions_by_number_of_neighbours": {"7": 2}, "shortest_mean_longest_bond_Å": [2.023, 2.133, 2.203], "least_and_most_Bader_charge": [2.73, 2.73]}, "Zr": {"ions_by_number_of_neighbours": {"7": 2}, "shortest_mean_longest_bond_Å": [2.023, 2.149, 2.219], "least_and_most_Bader_charge": [2.69, 2.69]}}, "the_same_at_the_top_of_the_step": {"Hf": {"ions_by_number_of_neighbours": {"7": 1, "8": 1}, "shortest_mean_longest_bond_Å": [2.027, 2.174, 2.547], "least_and_most_Bader_charge": [2.72, 2.75]}, "Zr": {"ions_by_number_of_neighbours": {"7": 1, "8": 1}, "shortest_mean_longest_bond_Å": [2.026, 2.184, 2.49], "least_and_most_Bader_charge": [2.69, 2.71]}, "O": {"least_and_most_Bader_charge": [-1.38, -1.32]}}}, "step": {"wall's_area_in_the_cell_Å2": 26.5, "images'_energies_meV": [0, 43, 300, 647, 830, 563, 265, 559, 830, 663, 319, 52, 0], "share_of_the_step's_dipole_by_formal_charges": [0.0, 0.03, 0.13, 0.24, 0.37, 0.49, 0.5, 0.5, 0.63, 0.75, 0.86, 0.96, 1.0], "furthest_move": "O, by 1.81 Å", "order": "The cell's 2 moving rows go one after another.", "field_that_would_tilt_every_image_below_the_start_to_first_order_MV_per_cm": 29.0}}, "in_r²SCAN": {"lattice_Å": {"a": 5.213, "b": 5.0, "c": 5.11}, "tensile_stress_GPa": {"a": -4.8, "b": -4.8, "c": 0.0}, "change_of_polarisation_as_the_wall_passes_by_Berry_phases_µC_per_cm2": 110.7}, "in_PBEsol": {"lattice_Å": {"a": 5.19, "b": 4.983, "c": 5.09}, "tensile_stress_GPa": {"a": -4.8, "b": -4.7, "c": 0.0}, "change_of_polarisation_as_the_wall_passes_by_Berry_phases_µC_per_cm2": 115.0}, "band_edges": {"about": "On the k-mesh, with the potentials lined up in the middles of the domains.", "r²SCAN+rVV10": {"gap_of_a_single_domain_eV": 4.527, "gap_of_the_cell_with_walls_eV": 4.49, "shifts_of_its_valence_and_conduction_edges_eV": [-0.01, -0.05]}, "HSE06": {"gap_of_a_single_domain_eV": 5.645, "gap_of_the_cell_with_walls_eV": 5.608, "shifts_of_its_valence_and_conduction_edges_eV": [-0.01, -0.05]}}, "structure_in_r²SCAN+rVV10": {"about": "The atoms within 5.5 Å of the plane where the domains were joined, in Å.", "cell": [[5.096, 0.0, 0.0], [0.0, 5.198, 0.0], [0.0, -0.001, 54.807]], "atoms": ["O 1.311 1.362 -4.760", "O 3.875 1.233 -4.762", "O 1.311 3.964 -5.192", "O 3.874 3.829 -5.189", "Hf 0.046 2.770 -3.826", "Zr 2.593 -0.171 -3.818", "O 1.921 0.631 -2.080", "O 4.478 1.921 -2.108", "O 1.930 3.235 -2.886", "O 4.492 4.519 -2.862", "Hf 0.028 0.177 -1.142", "Zr 2.575 2.423 -1.148", "O 1.283 1.360 0.228", "O 3.848 1.239 0.230", "O 1.254 3.838 -0.234", "O 3.818 3.959 -0.232", "Hf -0.022 2.776 1.139", "Zr 2.527 -0.176 1.145", "O 0.610 1.919 2.859", "O 3.172 0.635 2.883", "O 0.623 4.520 2.104", "O 3.181 3.230 2.076", "Hf -0.040 0.170 3.823", "Zr 2.508 2.428 3.815", "O 1.228 1.229 5.186", "O 3.791 1.363 5.189", "O 1.227 3.831 4.759", "O 3.790 3.960 4.756"]}, "run_times": ["r²SCAN+rVV10 relaxation of the unit cell in our DFT code, with starts or steps proposed by the learned potential PET-MAD, and its Berry phases, 2 runs (12 atoms): 55 to 88 s each on 8 vCPUs (AMD EPYC).", "r²SCAN+rVV10 relaxations and elastic bands of a clean wall in our DFT code, with starts or steps proposed by the learned potential PET-MAD and a rough term for long-range fields, 2 runs (132 atoms): 9,658 to 16,097 s each on 16 vCPUs (AMD EPYC, Intel Xeon).", "r²SCAN+rVV10 single points in our DFT code, with a search for lower electronic states (132 atoms): 934 s on 16 vCPUs (AMD EPYC).", "LDA relaxation of the unit cell in our DFT code, with starts or steps proposed by the learned potential PET-MAD, and its Berry phases, 2 runs (12 atoms): 55 to 106 s each on 8 vCPUs (AMD EPYC).", "LDA single points in our DFT code, with a search for lower electronic states (132 atoms): 331 s on 16 vCPUs (Intel Xeon).", "HSE06 relaxation of the unit cell in our DFT code, with starts or steps proposed by the learned potential PET-MAD, 2 runs (12 atoms): 60 to 95 s each on 8 vCPUs (AMD EPYC).", "HSE06 single points in our DFT code, with a search for lower electronic states (132 atoms): 141 s on one H100.", "r²SCAN relaxation of the unit cell in our DFT code, with starts or steps proposed by the learned potential PET-MAD, and its Berry phases, 2 runs (12 atoms): 61 to 98 s each on 8 vCPUs (AMD EPYC).", "r²SCAN relaxations and elastic bands of a clean wall in our DFT code, with starts or steps proposed by the learned potential PET-MAD and a rough term for long-range fields, 2 runs (132 atoms): 9,685 to 11,430 s each on 16 vCPUs (AMD EPYC, Intel Xeon).", "r²SCAN single points in our DFT code, with a search for lower electronic states (132 atoms): 1,493 s on 16 vCPUs (Intel Xeon).", "PBEsol relaxation of the unit cell in our DFT code, with starts or steps proposed by the learned potential PET-MAD, and its Berry phases, 2 runs (12 atoms): 62 to 103 s each on 8 vCPUs (AMD EPYC).", "PBEsol relaxations and elastic bands of a clean wall in our DFT code, with starts or steps proposed by the learned potential PET-MAD and a rough term for long-range fields, 2 runs (132 atoms): 6,768 to 16,719 s each on 16 vCPUs (AMD EPYC, Intel Xeon).", "PBEsol single points in our DFT code, with a search for lower electronic states (132 atoms): 270 s on 16 vCPUs (Intel Xeon)."]}